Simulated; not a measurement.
{"formula": "YNi2IrB", "space_group": "P4/mmm", "property": "Bader charges", "method": {"name": "r²SCAN, with Bader's analysis of the density", "program": "our DFT code", "known_error": "In our tests on over 100 crystals, our DFT code's and VASP's mean charges of an element differed by 0.01 e in the median, and by about 0.3 e at most, in perchlorates, where our DFT code's match a calculation with all the electrons."}, "notes": ["A Bader charge is not an oxidation state: in a salt it's usually smaller, and in an alloy it also counts how the atoms share the space.", "Our own script averages the atoms' charges, and gives any maximum of the density on a bond between two like atoms of a non-metal or metalloid to those atoms.", "Electrons between the atoms, as in an electride, count as an atom's unless the density has a maximum there.", "The values leave out spin–orbit coupling."], "caution": "The crystal's structure or ground state is in some doubt; see the notes after the results.", "structure": {"cell": {"a": 4.06, "c": 4.114}, "sites": [["Y", "1a", 0, 0, 0], ["Ni", "2e", 0, 0.5, 0.5], ["Ir", "1c", 0.5, 0.5, 0], ["B", "1d", 0.5, 0.5, 0.5]], "relaxed_in": "r²SCAN", "starting_structure": "a calculated one from the Alexandria database"}, "values": {"mean_charges_e": {"Y": 1.75, "Ni": -0.17, "Ir": -1.09, "B": -0.31}, "mean_basin_volumes_Å3": {"Y": 13.2, "Ni": 13.3, "Ir": 20.5, "B": 7.5}}, "ground_state": {"method": "r²SCAN", "program": "our DFT code", "energy_above_hull_meV_per_atom": 95, "magnetic_order": "antiferromagnetic"}, "notes_on_the_results": {"notes": ["The remaining notes are on the crystal's structure and ground state.", "Only some starts reach its moments, and DFT often gives such a metal moments that the real one lacks, so this one's may not be real."]}, "run_times": {"this_property": ["Our DFT code, r²SCAN single point with Bader charges (5 atoms, 1,296 k-points, spin-polarised): 1.8 min on 4 vCPUs (Intel Xeon)."]}}